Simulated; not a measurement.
{"formula": "Y2ScPd9", "space_group": "P4/mmm", "property": "orbital make-up of the electronic states", "method": {"name": "r²SCAN, with Löwdin's projections of the states", "program": "our DFT code", "known_error": "In our tests on 61 crystals, our DFT code and VASP agreed within 0.05 eV on a centre and 1 point on a share nine times in ten, but another choice of orbitals often changes a share by 10 to 60% of itself, and typically moves a centre by 0.1 eV, or by 0.3 for an early metal's d and 0.7 for a metal's p."}, "notes": ["Our DFT code projects the states on free atoms' orbitals, made orthogonal by Löwdin's method, and our own script averages over energy, so counts and shares are approximate.", "A shell's centre is the mean energy of the middle 80% of its filled states, over all its element's atoms, and its marks are the means around their 10% and 90% points. Its count includes its share of the bonds, so a formally empty shell has one too.", "Energies are from the Fermi level, and states are counted down to −12 eV, or −17 for Y 4d and Sc 3d. A shell may have gaps between its marks, so its centre is a mean and needn't be a level. Weight in a distant band can pull a mark far out, and the centre too.", "Densities of states are of both spins, and are converged to about 5%, except beside narrow peaks and in dips. Those at the Fermi level are averaged over about 0.1 eV, so beside a steep edge they take in its tail.", "The rest of the states lies in shells that aren't named, such as most elements' outer s, or in no orbital, as between the atoms. Most metals' empty p shells aren't projected on, so their neighbours' counts and shares take in part of that weight.", "The d shells of Y and Sc are wide enough to take in part of the neighbours' states, so their weight in the filled states and at the Fermi level can be too high."], "structure": {"cell": {"a": 4.064, "c": 12.122}, "sites": [["Y", "2g", 0, 0, 0.3294], ["Sc", "1a", 0, 0, 0], ["Pd", "1c", 0.5, 0.5, 0], ["Pd", "2e", 0, 0.5, 0.5], ["Pd", "2h", 0.5, 0.5, 0.33], ["Pd", "4i", 0, 0.5, 0.1584]], "relaxed_in": "r²SCAN", "starting_structure": "a calculated one from the Alexandria database"}, "values": {"filled_shells": {"Y 4d": {"electrons_per_atom": 2.0, "centre_eV": -2.78, "lower_mark_eV": -4.4, "upper_mark_eV": -0.5}, "Sc 3d": {"electrons_per_atom": 1.7, "centre_eV": -2.56, "lower_mark_eV": -4.3, "upper_mark_eV": -0.4}, "Pd 4d": {"electrons_per_atom": 9.4, "centre_eV": -2.59, "lower_mark_eV": -4.1, "upper_mark_eV": -0.9}}, "states_at_the_fermi_level_per_eV_per_atom": 0.42, "mean_states_per_eV_per_atom_in_ranges_from_the_fermi_level": {"−1.5 to 0 eV": 1.07, "−0.3 to 0 eV": 0.77, "0 to 0.3 eV": 0.27, "0 to 1.5 eV": 0.15}, "shares_at_the_fermi_level_percent": {"Pd 4d": 50, "Y 4d": 14, "Sc 3d": 6, "the rest": 29}, "states_at_the_fermi_level_per_eV_per_atom_of_its_element": {"Y 4d": 0.36, "Sc 3d": 0.33, "Pd 4d": 0.28}}, "ground_state": {"method": "r²SCAN", "program": "our DFT code", "energy_above_hull_meV_per_atom": 4, "magnetic_order": "none"}, "notes_on_the_results": {"notes": ["Within 1.5 eV of the Fermi level the density of states, per eV and atom and averaged over about 0.1 eV, is highest (2.05) at the lower end of that range. Within 1.5 eV of the Fermi level it is lowest (0.043) at the upper end of that range."]}, "run_times": {"this_property": ["Our DFT code, r²SCAN single point with density of states (12 atoms, 243 k-points, 1,536-point k-mesh for the density of states): 23 s on 16 vCPUs (AMD EPYC)."]}}